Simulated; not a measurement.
{"property": "hyperfine couplings of a paramagnetic defect, as ESR and ENDOR would see them", "host": "silicon", "formula": "Si", "defect": "Au on a site of Si next to an interstitial Fe", "symbol": "Au_Si–Fe_i", "charge": 1, "spin_S": "1", "method": "Every coupling is calculated by DFT, and not measured, in the plane-wave PAW program VASP 6.6.1 (a patched build), with the tensors as in Szász, Hornos, Marsman and Gali (Phys. Rev. B 88, 075202). Each is under its method's name: the screened hybrid HSE06; DD-PBE0, an unscreened hybrid with a share of 1/ε∞ = 0.089 of exact exchange (with ε∞ from HSE06 in our DFT code); the meta-GGA r²SCAN; or the GGA PBEsol. With less exact exchange a trapped carrier tends to spread further. The cell has 216 sites, on r²SCAN's lattice from our DFT code, with the Γ point alone, a cutoff of 400 eV and the PAW files Au, Fe_pv and Si_GW. The starting structure and the spin came from an earlier search over sites, shapes and spins, in r²SCAN and HSE06 in our DFT code. HSE06 relaxed it at that spin, aiming at forces under 0.05 eV/Å. Each method was then made self-consistent at that one structure and spin, from HSE06's orbitals. To show the one k-point's error, which is probably smaller in the hybrids, PBEsol was also run on a 2×2×2 Monkhorst–Pack mesh. The contact term includes VASP's perturbative term for the core's polarisation at Au and Fe, which VASP finds with a GGA's potential in every method. It leaves out the frozen core's polarisation at Si. No quadrupole coupling is given for Au, as the field gradient there depends too much on the PAW file or on spin–orbit coupling. No zero-field splitting is given, since this method can't give one for spins on heavier atoms or on separate anions. The calculation is scalar-relativistic, with no spin–orbit coupling, and so has no g shift and no orbital term. It has no vibrations either. Nuclear spins, moments and abundances are from EasySpin's table, after Stone (IAEA INDC(NDS)-0658 and 0650).", "lab_check": "For transition-metal guests' own nuclei, the method missed its check against 28 measured couplings: HSE06's median error in a coupling's size was 39%, with 8 within 30%. DD-PBE0's was 39%, r²SCAN's 51% and PBEsol's 48%. Even the 16 d³ and d⁵ ions of V to Fe, which have little orbital moment, were all too small in size in HSE06, by 30 to 57%. The 5 d⁷ and d⁸ ions of Co, Ni and Cu, whose orbital term is left out, were all too large, by 15 to 216%. For nuclei other than transition-metal guests' own, the method passed its check against 73 measured couplings of 45 centres: HSE06's median error in a coupling's size was 7%, with 65 within 30%. DD-PBE0's was 7%, r²SCAN's 10% and PBEsol's 19%. HSE06's median error in 16 measured quadrupole couplings' sizes was 8%, and 58 of 71 centres had the point group of their source's model. Signs weren't checked, and many of the measured values were read from abstracts or from others' tables. Another 8 measured centres have no finished calculation.", "known_error": "In tests in HSE06 on a few centres, the largest coupling of the atom with the most spin changed by up to 7% in a cell twice as large (5 centres, in SiC, AlN, Si₃N₄ and HfO₂), by up to 3% with a higher cutoff and finer grids (9 centres), and by under 1% when relaxed further (10). In the first two of those tests, weaker couplings changed by up to 11% and 6%. All of those were at the Γ point. For five more centres in smaller cells of InGaZnO₄, In₂O₃ and ZnO, three of them at a mean-value point, the higher cutoff and finer grids changed none by over 4%. In narrower gaps the spin reaches further, and the errors are larger: for Se⁺ in Si, in PBEsol, 512 sites on a mesh changed the nearest Si's coupling by about 20%, and a weaker one by over a factor of two. Each PAW file was tested on a few small radicals or free ions, against all-electron X2C in PySCF in the same functional, with the coupling's operator by our own code. Each isotope below has VASP's error in a for the worst test with s-like spin, and for the worst with pure p or d spin, whose a comes from polarisation alone, where there was such a test. Those errors are percentages of the all-electron HSE06 value, and a positive one lies on the side away from zero. With p or d spin, much of r²SCAN's and PBEsol's difference from HSE06 in a is this error in the core's treatment, so b and the atoms' spins compare the functionals more fairly. The field gradients weren't tested in that way. Quadrupole couplings of B, Zn, Ga, Ge and In may be somewhat off. Searching 61 defects again, with three times the random moves, found a lower state at 7 of their 183 stable charges (4%).", "definitions": "Couplings are for H = S·A·I, with the state's whole spin S, and include the sign of the isotope's magnetic moment. The isotropic part a is the contact term. The axial part b is half of the dipolar principal value of largest size, so an axial tensor has a + 2b along its axis and a − b across it. At g = 2, 28.0 MHz splits a line by 1 mT. Vzz is the electric field gradient's principal value of largest size, and η is |Vxx − Vyy|/|Vzz|. In the methods other than HSE06, b and Vzz are from the principal values whose axes lie nearest to HSE06's. An atom's spin is the net spin, in electrons, of all the space that is nearer to it than to any other atom, so a vacancy's is shared among its neighbours. The parts by angular momentum are those within its PAW sphere, which misses much of a diffuse orbital and can take in some of a neighbour's. Places are in Å from the defect's middle. They and the axes are in the Cartesian frame of the primitive cell below. A small v is a vacancy.", "notes": ["Another state, with S = 2, was relaxed too, and in HSE06 lies 0.14 eV above this one.", "In PBEsol and PBEsol on the mesh the spin on its main atom has another shape than in HSE06, so the electronic state there is probably another one.", "In HSE06 the opposed spins add to -0.91, with up to -0.22 on one atom. If that is a further unpaired electron, and not just polarisation, one determinant isn't a pure spin state, and these couplings lack the projection on to one, which can change them by a third or more.", "Spin lies in the d shell of Au and Fe. Except in high-spin d⁵ and octahedral d³, the missing orbital term can change its couplings by up to a factor of three, or even their sign."], "structure_in_HSE06": {"in_words": "One Au lies on a 4-fold site of Si, with 4 Si at 2.33 to 2.49 Å and 1 Fe at 2.59 Å. One Fe lies between the sites, with 9 Si at 2.42 to 2.86 Å and 1 Au at 2.59 Å. Those two atoms are 2.59 Å apart.", "atoms_as_element_x_y_z_spin": ["Au 0.82 -0.70 0.71 -0.19", "Fe -0.82 0.70 -0.71 2.88", "Si 2.16 -2.05 2.06 -0.02", "Si -2.15 -0.58 -2.26 0.04", "Si -2.15 2.26 0.58 0.04", "Si 2.02 0.83 -0.83 -0.22", "Si -0.77 0.81 1.87 -0.08", "Si -0.77 -1.86 -0.81 -0.08", "Si 0.67 2.19 -2.19 0.01", "Si -3.48 0.81 -0.80 0.01", "Si -0.71 0.79 -3.56 -0.01", "Si -0.71 3.56 -0.79 -0.01"]}, "spin_on_all_atoms_by_element": {"HSE06": {"Au": -0.19, "Fe": 2.88, "Si": -0.69}, "DD-PBE0": {"Au": -0.12, "Fe": 2.44, "Si": -0.32}, "r²SCAN": {"Au": -0.14, "Fe": 2.52, "Si": -0.38}, "PBEsol": {"Au": -0.06, "Fe": 1.88, "Si": 0.18}, "PBEsol on the mesh": {"Au": -0.08, "Fe": 1.99, "Si": 0.08}}, "isotopes": {"¹⁹⁷Au": {"I": "3/2", "γ/2π_MHz/T": 0.741, "Q_barn": 0.547, "natural_abundance_percent": 100.0, "tests_on_radicals": {"with pure d spin": {"all_electron_a_in_HSE06_MHz": -179, "VASP's_error_percent": {"HSE06": -9, "PBEsol": 14}}, "with s-like spin": {"all_electron_a_in_HSE06_MHz": 2786, "VASP's_error_percent": {"HSE06": 5, "r²SCAN": 8, "PBEsol": 12}}, "VASP's_error_in_b_in_HSE06_percent": 25}}, "⁵⁷Fe": {"I": "1/2", "γ/2π_MHz/T": 1.379, "natural_abundance_percent": 2.119, "tests_on_radicals": {"with pure d spin": {"all_electron_a_in_HSE06_MHz": -40.0, "VASP's_error_percent": {"HSE06": -3, "r²SCAN": 23, "PBEsol": 2}}}}, "²⁹Si": {"I": "1/2", "γ/2π_MHz/T": -8.465, "natural_abundance_percent": 4.6832, "tests_on_radicals": {"with s-like spin": {"all_electron_a_in_HSE06_MHz": -416, "VASP's_error_percent": {"HSE06": 1, "r²SCAN": -5, "PBEsol": 2}}, "with pure p spin": {"all_electron_a_in_HSE06_MHz": -145, "VASP's_error_percent": {"HSE06": 3, "r²SCAN": -15, "PBEsol": 8}}, "VASP's_error_in_b_in_HSE06_percent": -1}}}, "about_the_shells": "No symmetry was imposed on the runs. The approximate point group has those of the crystal's operations that keep the nearby atoms within 0.07 Å (0.2 Å in a flexible network, if its bonds match), and the main spins and their couplings within 15%, in HSE06 or on a mesh if one was run. Spins and tensors are averaged over it, since the supercell and its k-point often have less symmetry than the defect. Where they split like nuclei by more than that, the group found is too low. A shell is the nuclei of one element that lie about as far from the defect's middle and whose principal values match within about 5% of the largest, by symmetry or by chance. Its values are their mean, and its place, neighbours and axis are those of one of them. Only the defect's own atoms, those with the most spin and the most strongly coupled are given, and none that lies nearly as close to the defect's image in the next cell. The values are for one frozen structure, whose spin can be gathered on fewer atoms than ESR finds. A real centre that hops or tunnels between like distortions shows their average, and one on another of the host's sites may differ.", "approximate_point_group": "Cs", "shells": [{"nucleus": "¹⁹⁷Au", "count": 1, "role": "the defect's own", "place_Å": "0.82 -0.70 0.71", "from_the_nearest_atom_with_the_most_spin_Å": 2.59, "neighbours": "4 Si at 2.33 to 2.49 Å and 1 Fe at 2.59 Å", "spin_on_each_atom": {"HSE06": -0.189, "DD-PBE0": -0.125, "r²SCAN": -0.135, "PBEsol": -0.061, "PBEsol on the mesh": -0.078}, "spin_in_its_sphere_in_HSE06": {"s": 0.004, "p": -0.079, "d": -0.063}, "isotropic_a_MHz": {"HSE06": 25.9, "DD-PBE0": 29.2, "r²SCAN": 33.9, "PBEsol": 30.9, "PBEsol on the mesh": 24.1}, "core's_part_of_a_in_HSE06_MHz": 4.48, "axial_b_MHz": {"HSE06": -5.39, "DD-PBE0": -4.55, "r²SCAN": -4.59, "PBEsol": -3.28, "PBEsol on the mesh": -3.21}, "principal_values_in_HSE06_MHz": [32.7, 29.9, 15.1], "axis_of_b_in_HSE06": "0.63 0.55 -0.55"}, {"nucleus": "⁵⁷Fe", "count": 1, "role": "the defect's own and the one with the most spin in HSE06", "place_Å": "-0.82 0.70 -0.71", "neighbours": "9 Si at 2.42 to 2.86 Å and 1 Au at 2.59 Å", "spin_on_each_atom": {"HSE06": 2.884, "DD-PBE0": 2.444, "r²SCAN": 2.519, "PBEsol": 1.884, "PBEsol on the mesh": 1.994}, "spin_in_its_sphere_in_HSE06": {"s": 0.025, "p": 0.015, "d": 2.818}, "isotropic_a_MHz": {"HSE06": -13.2, "DD-PBE0": -7.26, "r²SCAN": -1.09, "PBEsol": -1.73, "PBEsol on the mesh": -4.04}, "core's_part_of_a_in_HSE06_MHz": -47.0, "axial_b_MHz": {"HSE06": 3.71, "DD-PBE0": 1.83, "r²SCAN": 1.76, "PBEsol": -0.3, "PBEsol on the mesh": 0.55}, "principal_values_in_HSE06_MHz": [-19.0, -14.8, -5.79], "axis_of_b_in_HSE06": "0.81 -0.41 0.41"}, {"nucleus": "²⁹Si", "count": 1, "place_Å": "2.02 0.83 -0.83", "from_the_nearest_atom_with_the_most_spin_Å": 2.85, "neighbours": "3 Si at 2.34 to 2.35 Å, 1 Au at 2.48 Å and 1 Fe at 2.85 Å", "spin_on_each_atom": {"HSE06": -0.225, "DD-PBE0": -0.161, "r²SCAN": -0.175, "PBEsol": -0.089, "PBEsol on the mesh": -0.096}, "spin_in_its_sphere_in_HSE06": {"s": -0.009, "p": -0.091}, "isotropic_a_MHz": {"HSE06": 32.0, "DD-PBE0": 18.9, "r²SCAN": 27.0, "PBEsol": 10.6, "PBEsol on the mesh": 12.8}, "axial_b_MHz": {"HSE06": 14.4, "DD-PBE0": 11.0, "r²SCAN": 11.7, "PBEsol": 6.92, "PBEsol on the mesh": 7.08}, "principal_values_in_HSE06_MHz": [60.7, 18.5, 16.7], "axis_of_b_in_HSE06": "0.60 0.56 -0.56"}, {"nucleus": "²⁹Si", "count": 2, "place_Å": "-0.77 -1.86 -0.81", "from_the_nearest_atom_with_the_most_spin_Å": 2.57, "neighbours": "3 Si at 2.36 to 2.38 Å, 1 Au at 2.49 Å and 1 Fe at 2.57 Å", "spin_on_each_atom": {"HSE06": -0.077, "DD-PBE0": -0.037, "r²SCAN": -0.043, "PBEsol": -0.008, "PBEsol on the mesh": -0.014}, "spin_in_its_sphere_in_HSE06": {"s": -0.004, "p": -0.029, "d": -0.001}, "isotropic_a_MHz": {"HSE06": 15.2, "DD-PBE0": 13.3, "r²SCAN": 14.9, "PBEsol": 10.8, "PBEsol on the mesh": 11.4}, "axial_b_MHz": {"HSE06": 6.75, "DD-PBE0": 5.51, "r²SCAN": 5.71, "PBEsol": 4.08, "PBEsol on the mesh": 4.35}, "principal_values_in_HSE06_MHz": [28.7, 12.3, 4.7], "axis_of_b_in_HSE06": "0.38 0.87 0.32"}, {"nucleus": "²⁹Si", "count": 1, "place_Å": "0.67 2.19 -2.19", "from_the_nearest_atom_with_the_most_spin_Å": 2.57, "neighbours": "4 Si at 2.34 to 2.40 Å and 1 Fe at 2.57 Å", "spin_on_each_atom": {"HSE06": 0.013, "DD-PBE0": 0.026, "r²SCAN": 0.028, "PBEsol": 0.039, "PBEsol on the mesh": 0.04}, "spin_in_its_sphere_in_HSE06": {"s": 0.003, "p": 0.015, "d": -0.006}, "isotropic_a_MHz": {"HSE06": -12.6, "DD-PBE0": -10.5, "r²SCAN": -17.2, "PBEsol": -7.67, "PBEsol on the mesh": -7.91}, "axial_b_MHz": {"HSE06": 1.32, "DD-PBE0": 2.05, "r²SCAN": 2.19, "PBEsol": 2.43, "PBEsol on the mesh": 2.24}, "principal_values_in_HSE06_MHz": [-14.4, -13.4, -9.96], "axis_of_b_in_HSE06": "-0.29 -0.68 0.68"}, {"nucleus": "²⁹Si", "count": 1, "place_Å": "2.03 3.55 -3.55", "from_the_nearest_atom_with_the_most_spin_Å": 4.94, "neighbours": "4 Si at 2.35 to 2.36 Å", "spin_on_each_atom": {"HSE06": -0.029, "DD-PBE0": -0.019, "r²SCAN": -0.02, "PBEsol": -0.005, "PBEsol on the mesh": -0.008}, "spin_in_its_sphere_in_HSE06": {"s": -0.003, "p": -0.013}, "isotropic_a_MHz": {"HSE06": 10.5, "DD-PBE0": 7.45, "r²SCAN": 9.55, "PBEsol": 4.21, "PBEsol on the mesh": 4.94}, "axial_b_MHz": {"HSE06": 1.93, "DD-PBE0": 1.26, "r²SCAN": 1.29, "PBEsol": 0.46, "PBEsol on the mesh": 0.59}, "principal_values_in_HSE06_MHz": [14.3, 8.61, 8.46], "axis_of_b_in_HSE06": "0.54 0.59 -0.59"}, {"nucleus": "²⁹Si", "count": 1, "place_Å": "0.70 -3.34 3.35", "from_the_nearest_atom_with_the_most_spin_Å": 5.93, "neighbours": "4 Si at 2.34 to 2.36 Å", "spin_on_each_atom": {"HSE06": -0.029, "DD-PBE0": -0.024, "r²SCAN": -0.026, "PBEsol": -0.014, "PBEsol on the mesh": -0.015}, "spin_in_its_sphere_in_HSE06": {"s": -0.002, "p": -0.012, "d": -0.001}, "isotropic_a_MHz": {"HSE06": 7.27, "DD-PBE0": 5.71, "r²SCAN": 7.91, "PBEsol": 4.22, "PBEsol on the mesh": 4.83}, "axial_b_MHz": {"HSE06": 2.1, "DD-PBE0": 1.88, "r²SCAN": 2.01, "PBEsol": 1.47, "PBEsol on the mesh": 1.33}, "principal_values_in_HSE06_MHz": [11.5, 5.39, 4.95], "axis_of_b_in_HSE06": "0.58 0.57 -0.57"}, {"nucleus": "²⁹Si", "count": 1, "place_Å": "-3.48 0.81 -0.80", "from_the_nearest_atom_with_the_most_spin_Å": 2.66, "neighbours": "4 Si at 2.35 to 2.41 Å and 1 Fe at 2.66 Å", "spin_on_each_atom": {"HSE06": 0.009, "DD-PBE0": 0.013, "r²SCAN": 0.01, "PBEsol": 0.014, "PBEsol on the mesh": 0.02}, "spin_in_its_sphere_in_HSE06": {"s": 0.001, "p": 0.005}, "isotropic_a_MHz": {"HSE06": -7.08, "DD-PBE0": -5.7, "r²SCAN": -7.14, "PBEsol": -3.94, "PBEsol on the mesh": -5.21}, "axial_b_MHz": {"HSE06": -1.89, "DD-PBE0": -1.83, "r²SCAN": -1.77, "PBEsol": -1.6, "PBEsol on the mesh": -1.95}, "principal_values_in_HSE06_MHz": [-10.9, -5.31, -5.05], "axis_of_b_in_HSE06": "0.00 0.71 0.71"}], "agreement_between_methods": {"about": "Each is against HSE06. The overlap is 1 − Σ|s − s′|/Σ(|s| + |s′|) over all atoms, and is 1 where their spins are the same. The counts and the mean are over the shells above that have a principal value of 5 MHz or more in HSE06, and the mean is of the changes' sizes, in the principal value whose axis lies nearest to that of HSE06's largest.", "DD-PBE0": {"overlap_of_the_atoms'_spins": 0.88, "shells_with_the_same_sign_of_a": "8 of 8", "same_strongest_shell": true, "mean_change_in_the_largest_principal_value_percent": 23}, "r²SCAN": {"overlap_of_the_atoms'_spins": 0.9, "shells_with_the_same_sign_of_a": "8 of 8", "same_strongest_shell": true, "mean_change_in_the_largest_principal_value_percent": 25}, "PBEsol": {"overlap_of_the_atoms'_spins": 0.71, "shells_with_the_same_sign_of_a": "8 of 8", "same_strongest_shell": false, "mean_change_in_the_largest_principal_value_percent": 46}}, "host_crystal": {"space_group": "Fd-3m", "primitive_cell_Å": ["0.0000 2.7221 -2.7221", "-2.7221 -2.7221 0.0000", "0.0000 2.7221 2.7221"], "supercell_matrix": [[-3, -6, -3], [-3, 0, 3], [-3, 0, -3]], "nearest_image_Å": 16.3}, "run_times": ["a rough start in PBEsol or PBEsol+U, an HSE06 relaxation, and the couplings in HSE06 and then in the three other methods, and in PBEsol on a mesh, in VASP (217 atoms): 27,751 s on 32 vCPUs (Intel Xeon).", "a rough start in PBEsol or PBEsol+U and an HSE06 relaxation of the other state, in VASP (217 atoms): 40,460 s on 32 vCPUs (AMD EPYC)."]}